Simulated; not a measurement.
{"formula": "YMnZn11", "space_group": "C2/m", "property": "Bader charges", "method": {"name": "r²SCAN, with Bader's analysis of the density", "program": "our DFT code", "known_error": "In our tests on over 100 crystals, our DFT code's and VASP's mean charges of an element differed by 0.01 e in the median, and by about 0.3 e at most, in perchlorates, where our DFT code's match a calculation with all the electrons."}, "notes": ["Sites are numbered by element in the order of the structure's list, and are given only where an element's atoms differ by 0.05 e or more.", "A Bader charge is not an oxidation state: in a salt it's usually smaller, and in an alloy it also counts how the atoms share the space.", "Our own script averages the atoms' charges, and gives any maximum of the density on a bond between two like atoms of a non-metal or metalloid to those atoms.", "Electrons between the atoms, as in an electride, count as an atom's unless the density has a maximum there.", "The remaining notes are on the crystal's structure and ground state.", "r²SCAN can give a metal moments that are too large, or that the real one lacks, and can choose the wrong order."], "values": {"mean_charges_e": {"Y": 1.63, "Mn": 0.28, "Zn": -0.17}, "charges_of_unlike_sites_e": {"Zn1": -0.24, "Zn2": -0.17, "Zn3": -0.23, "Zn4": -0.11}, "mean_basin_volumes_Å3": {"Y": 16.1, "Mn": 13.3, "Zn": 15.3}}, "structure": {"cell": {"a": 5.12, "b": 12.44, "c": 6.714, "beta": 112.01}, "sites": [["Y", "2a", 0, 0, 0], ["Mn", "2c", 0, 0, 0.5], ["Zn", "2d", 0, 0.5, 0.5], ["Zn", "4e", 0.25, 0.25, 0], ["Zn", "8j", 0.1102, 0.39, 0.2184], ["Zn", "8j", 0.1654, 0.176, 0.3541]], "relaxed_in": "r²SCAN", "starting_structure": "a calculated one from the Alexandria database"}, "ground_state": {"method": "r²SCAN", "program": "our DFT code", "energy_above_hull_meV_per_atom": 28, "magnetic_order": "antiferromagnetic"}, "run_times": {"this_property": ["Our DFT code, r²SCAN single point with Bader charges (26 atoms, 280 k-points, spin-polarised): 2.5 min on 16 vCPUs (AMD EPYC)."]}}